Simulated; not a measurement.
{"formula": "NaAlH4", "space_group": "I4_1/a", "property": "surface energy and band edges", "of": {"face": "(1 0 1)", "termination": "Na, with H at 0.13 Å beneath it as cut"}, "method": {"name": "r²SCAN on a slab, with HSE06 for the band edges that are marked so", "program": "dft", "known_error": "In our tests on ten faces, ionisation energies were on average 0.4 eV off in HSE06 and 0.8 in r²SCAN, and up to 1.1 and 1.7 too low (MgO), and seven faces' affinities 0.3 and 0.4 eV off on average, and up to 0.9 and 1.2; the surface energy is untested."}, "notes": ["The cut breaks 20.0 Na–H (2.38 to 2.39 Å) bonds per nm², for the two new faces together.", "The slab is bare and stoichiometric. A learned potential (PET-OMat) chose its cut and starting positions, from which r²SCAN relaxed it, with its middle held. A reconstruction may have been missed.", "The remaining notes are on the crystal's structure and ground state.", "The gap in r²SCAN is typically 20 to 30% too narrow, by our tests."], "caution": "The crystal's structure or ground state is in some doubt; see the notes after the results.", "values": {"surface_energy_J_per_m2": 0.24, "ionisation_energy_eV": 5.98, "electron_affinity_eV": 0.77, "ionisation_energy_hse06_eV": 6.43, "electron_affinity_hse06_eV": 0.63, "gap_at_face_eV": 5.21, "tensile_surface_stress_averaged_over_directions_N_per_m": 0.0, "outer_atoms_move_out_from_slab_middle_A": {"Na": -0.32}}, "structure": {"origin_choice": 2, "cell": {"a": 4.957, "c": 11.052}, "sites": [["Na", "4a", 0, 0.25, 0.125], ["Al", "4b", 0, 0.25, 0.625], ["H", "16f", 0.1403, 0.013, 0.7055]], "relaxed_in": "r²SCAN", "starting_structure": "a measured one from the Crystallography Open Database", "slab": {"atoms": 60, "thickness_A": 22.6, "surface_cell": {"a": 4.96, "b": 6.54, "gamma": 112.3}}}, "ground_state": {"method": "r²SCAN", "program": "dft", "energy_above_hull_meV_per_atom": 0, "magnetic_order": "none"}, "notes_on_the_results": {"notes": ["Another cut of this face gives 0.32 J/m².", "The remaining notes are on the crystal's structure and ground state.", "Its volume ends 5% smaller than in the measured structure from which it began, which is beyond the usual error.", "Only estimates put some other structures of this formula higher, so one may still be lower. They rest partly on a stored DFT result in the DFT code's r²SCAN, and partly on structures that a learned potential relaxed, and DFT didn't."]}, "run_times": {"this_property": ["The learned potential PET-OMat, first guess at the structure, which DFT may not use (12 atoms): 9 s on 4 vCPUs (Intel Xeon).", "The learned potential PET-OMat, screening and relaxations of candidate slabs, 3 runs (at most 128 atoms): from 2.2 min (1 face) to 10 min (13 faces) on 16 vCPUs (AMD EPYC), summing to 15 min.", "r²SCAN relaxation in a fixed cell, 2 runs (cell with vacuum, 4 steps): 12 s (24 atoms, 16 k-points) and 12 s (36 atoms, 12 k-points) on 4 vCPUs (AMD EPYC).", "r²SCAN relaxation in a fixed cell (48 atoms, 9 k-points, cell with vacuum, 4 steps): 10 s on 16 vCPUs (Intel Xeon).", "r²SCAN single point, 4 runs: from 4 s (12 atoms, 5×5×5 k-mesh) to 9 s (12 atoms, 120 k-points) on 4 vCPUs, summing to 28 s.", "r²SCAN single point, 2 runs (cell with vacuum): 6 s (48 atoms, 12 k-points) and 8 s (36 atoms, 20 k-points) on 16 vCPUs (AMD EPYC).", "r²SCAN relaxation in a fixed cell, 5 runs (cell with vacuum): from 8 s (36 atoms, 16 k-points, 2 steps) to 26 s (72 atoms, 9 k-points, 5 steps) on 16 vCPUs (AMD EPYC), summing to 71 s.", "r²SCAN single point, 5 runs (cell with vacuum): from 8 s (36 atoms, 25 k-points) to 15 s (60 atoms, 20 k-points) on 16 vCPUs (AMD EPYC), summing to 59 s.", "r²SCAN single point, 4 runs (cell with vacuum): from 9 s (24 atoms, 9 k-points) to 17 s (48 atoms, 4 k-points) on 4 vCPUs (AMD EPYC), summing to 52 s.", "r²SCAN single point with band energies, 4 runs (cell with vacuum): from 12 s (36 atoms, 25 k-points, bands at 38 k-points) to 30 s (72 atoms, 12 k-points, bands at 20 k-points) on 16 vCPUs (AMD EPYC), summing to 87 s.", "r²SCAN single point with band energies, 2 runs (12 atoms, bands at 1 k-point): 5 s (4×4×4 k-mesh) and 6 s (75 k-points) on 4 vCPUs (AMD EPYC).", "HSE06 single point with band energies (12 atoms, 4×4×4 k-mesh, bands at 5 k-points): 17 s on 16 vCPUs (AMD EPYC).", "HSE06 single point, 4 runs (cell with vacuum): from 12 s (24 atoms, 9 k-points) to 22 s (48 atoms, 4 k-points) on 16 vCPUs (AMD EPYC), summing to 73 s.", "Together these used 5.6 vCPU-hours.", "These runs were for 4 cuts of its faces together."]}}